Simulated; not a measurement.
{"formula": "SnPO3F", "space_group": "P2_1/c", "property": "orbital make-up of the electronic states", "method": {"name": "r²SCAN+rVV10, with Löwdin's projections of the states", "program": "our DFT code", "known_error": "In our tests on 61 crystals, our DFT code and VASP agreed within 0.05 eV on a centre and 1 point on a share nine times in ten, but another choice of orbitals often changes a share by 10 to 60% of itself, and typically moves a centre by 0.1 eV, or by 0.3 for an early metal's d and 0.7 for a metal's p."}, "notes": ["Our DFT code projects the states on free atoms' orbitals, made orthogonal by Löwdin's method, and our own script averages over energy, so counts and shares are approximate.", "A shell's centre is the mean energy of the middle 80% of its filled states, over all its element's atoms, and its marks are the means around their 10% and 90% points. Its count includes its share of the bonds, so a formally empty shell has one too.", "What a shell has below the lowest energy that is counted, as in the 2s bands of N, O and F, is left out, so its count can be short.", "Energies are from the valence-band top, and states are counted down to −12 eV, or −17 for Sn 5s. A shell may have gaps between its marks, so its centre is a mean and needn't be a level. Weight in a distant band can pull a mark far out, and the centre too.", "The shares of the highest filled and the lowest empty state are means over any states that are degenerate with them. Those within 0.3 eV can differ, since a flatter band nearby can outweigh that state.", "The rest of the states lies in shells that aren't named, such as most elements' outer s, or in no orbital, as between the atoms.", "These states are calculated without spin–orbit coupling, which would split Sn 5p.", "The remaining notes are on the crystal's structure and ground state.", "The gap in r²SCAN+rVV10 is typically 20 to 30% too narrow, by our tests."], "structure": {"cell": {"a": 4.623, "b": 12.443, "c": 6.098, "beta": 98.1}, "sites": [["Sn", "4e", 0.0289, 0.1248, 0.2654], ["P", "4e", 0.4028, 0.6483, 0.842], ["O", "4e", 0.2131, 0.7302, 0.7072], ["O", "4e", 0.2401, 0.5752, 0.9829], ["O", "4e", 0.3138, 0.1948, 0.5386], ["F", "4e", 0.4997, 0.5718, 0.6614]], "relaxed_in": "r²SCAN+rVV10", "starting_structure": "a calculated one from the Materials Project"}, "values": {"filled_shells": {"Sn 5s": {"electrons_per_atom": 1.7, "centre_eV": -3.3, "lower_mark_eV": -8.6, "upper_mark_eV": -0.4}, "Sn 5p": {"electrons_per_atom": 1.0, "centre_eV": -3.56, "lower_mark_eV": -7.8, "upper_mark_eV": -0.5}, "P 3p": {"electrons_per_atom": 1.0, "centre_eV": -6.35, "lower_mark_eV": -8.3, "upper_mark_eV": -3.4}, "O 2p": {"electrons_per_atom": 5.0, "centre_eV": -3.9, "lower_mark_eV": -7.6, "upper_mark_eV": -1.7}, "F 2p": {"electrons_per_atom": 5.5, "centre_eV": -6.13, "lower_mark_eV": -9.0, "upper_mark_eV": -3.9}}, "shares_within_0.3_eV_of_the_valence_band_top_percent": {"Sn 5s": 43, "O 2p": 37, "Sn 5p": 16, "F 2p": 1, "P 3p": 1, "the rest": 2}, "shares_within_0.3_eV_of_the_conduction_band_bottom_percent": {"Sn 5p": 77, "O 2p": 5, "P 3p": 3, "F 2p": 1, "the rest": 14}, "shares_of_the_highest_filled_state_percent": {"O 2p": 41, "Sn 5s": 41, "Sn 5p": 14, "P 3p": 1, "F 2p": 1, "the rest": 1}, "shares_of_the_lowest_empty_state_percent": {"Sn 5p": 77, "O 2p": 4, "P 3p": 3, "F 2p": 1, "the rest": 15}}, "ground_state": {"method": "r²SCAN+rVV10", "program": "our DFT code", "energy_above_hull_meV_per_atom": 0, "magnetic_order": "none"}, "run_times": {"this_property": ["Our DFT code, r²SCAN+rVV10 single point with density of states (24 atoms, 72 k-points, 540-point k-mesh for the density of states): 68 s on 16 vCPUs (Intel Xeon)."]}}